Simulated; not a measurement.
{"formula": "La3Ga5", "space_group": "Cmcm", "property": "electric field gradients and quadrupole couplings", "method": {"name": "r²SCAN", "program": "dft", "known_error": "In our tests on 74 crystals, 83 quadrupole couplings of various elements lay typically 10% from the measured ones, and within 25% four times in five, though small ones can be far off."}, "notes": ["The gradients are for atoms at rest. Vzz is the tensor's principal value of largest size. A coupling is the size of eQVzz/h, for the isotope's tabulated quadrupole moment Q (Stone, IAEA, INDC(NDS)-0833, 2021). A site's number counts its element's sites in the structure's order."], "caution": "Some of these results are doubtful; see the notes after them.", "structure": {"cell": {"a": 10.162, "b": 8.222, "c": 9.547}, "sites": [["La", "4c", 0, 0.1499, 0.25], ["La", "8e", 0.2926, 0, 0], ["Ga", "4c", 0, 0.5351, 0.25], ["Ga", "8f", 0, 0.205, 0.5819], ["Ga", "8g", 0.2005, 0.7663, 0.25]], "relaxed_in": "r²SCAN", "starting_structure": "a guess, made by putting other elements into another crystal's structure, and relaxing or resizing it with learned potentials"}, "values": {"sites": {"La1": {"Vzz_1e21_V_per_m2": 5.57, "asymmetry": 0.77, "isotope": "139La", "quadrupole_coupling_size_MHz": 27.7, "highest_NQR_line_MHz": 5.57}, "La2": {"Vzz_1e21_V_per_m2": -0.93, "asymmetry": 0.39, "isotope": "139La", "quadrupole_coupling_size_MHz": 4.61, "highest_NQR_line_MHz": 0.974}, "Ga1": {"Vzz_1e21_V_per_m2": -2.97, "asymmetry": 0.76, "Vzz_axis": "along c", "isotope": "69Ga", "quadrupole_coupling_size_MHz": 12.3, "highest_NQR_line_MHz": 6.7}, "Ga2": {"Vzz_1e21_V_per_m2": -3.59, "asymmetry": 0.89, "Vzz_axis": "along a", "isotope": "69Ga", "quadrupole_coupling_size_MHz": 14.8, "highest_NQR_line_MHz": 8.34}, "Ga3": {"Vzz_1e21_V_per_m2": 2.59, "asymmetry": 0.51, "Vzz_axis": "at 85° to its shortest bond (to Ga)", "isotope": "69Ga", "quadrupole_coupling_size_MHz": 10.7, "highest_NQR_line_MHz": 5.59}}}, "ground_state": {"method": "r²SCAN", "program": "dft", "energy_above_hull_meV_per_atom": 57, "magnetic_order": "none"}, "notes_on_the_results": {"notes": ["By Löwdin's projections, Ga1's p orbital along the axis of Vzz holds 0.75 electrons, and the two across it 0.69 each on average; Ga2's p orbital along the axis of Vzz holds 0.75 electrons, and the two across it 0.70 each on average; Ga3's p orbital along the axis of Vzz holds 0.71 electrons, and the two across it 0.76 each on average. These counts move charge from anions to cations, so they compare only between sites with like neighbours, and to about 0.03 electron. In our tests an imbalance of under 0.2 electron followed the gradient poorly.", "At La1 and La2, a coarser mesh of k-points may change the gradient by up to a quarter, or by 0.04 × 10²¹ V/m² where it is small.", "Where the asymmetry is near 1, Vzz's sign and axis say little.", "The remaining notes are on the crystal's structure and ground state.", "Learned potentials relaxed some other structures of this formula and put them higher, and DFT didn't calculate them, so one may still be lower."]}, "run_times": {"this_property": ["r²SCAN single point with electric field gradients, 2 runs (16 atoms): 18 s (216 k-points) and 23 s (500 k-points) on 16 vCPUs (AMD EPYC).", "r²SCAN single point (16 atoms, 216 k-points): 32 s on 16 vCPUs (AMD EPYC).", "Together these used 19 vCPU-minutes."]}}